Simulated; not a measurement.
{"material": "amorphous Si₇₈Ca₂₂ oxynitride with 70% N", "family": "silicate glasses and oxynitrides", "design": {"base": "Si", "second": "Ca", "second_percent": 22, "third": null, "third_percent": 0, "fourth": null, "fourth_percent": 0, "nitrogen": 70}, "nominal_atomic_percent": {"Ca": 9.49, "N": 39.81, "O": 17.06, "Si": 33.64}, "method": "One cell of this glass, which learned potentials quenched from the melt and DFT then relaxed. One cell's values scatter about the glass's. Springs kept the hot anions from pairing. So fast a quench leaves more disorder than a real glass has, and the composition may really crystallise or unmix. VASP then calculated the cells in r²SCAN+rVV10 at one k-point, without spin. A cell counts as relaxed if no force is over 0.15 eV/Å. A learned potential proposes how the ions follow a strain or a field, and directions in which it slides are pinned. That can leave one cell's modulus a fifth too high. The moduli are Voigt's averages, an upper bound. Neighbours are counted within 1.32 times the cation's usual distance to its three nearest anions, and their means are over the cations. The mean bond length averages each kind of bond's median. The formation energy is from the elements' crystals and molecules, whose runs had their own cutoff and k-meshes, with no correction. The electrons' responses are plain r²SCAN's. The spectrum is of independent electrons on a finer mesh, with the empty bands raised by HSE06's shift. Tauc's line is fitted where α is 30,000 to 200,000 per cm, and no gap is given where it ends well below the cells' lowest transitions. The index is at 633 nm, from ε∞ in a finite field, with that spectrum's dispersion.", "check_against_measurements": {"summary": "Against measurements on dense films and bulk glasses of oxides and oxynitrides, this method's mean error, and its root-mean-square error in a change, were: density 1% low and 5% (45 cases); Young's modulus 18% low and 21% (29 cases); index 1% high and 3% (34 cases); dielectric constant κ 3% low and 37% (76 cases); Tauc gap 13% low and 23% (31 cases, and 1 with no value). Over amorphous materials of all sorts, they were 1% high and 2% for 50 bond lengths, and 1% high and 13% for 53 coordination numbers. No formation energy or thermal conductivity was compared.", "properties": {"density": {"bar": "met", "least_change_taken_as_resolved": "12%"}, "Young's modulus": {"bar": "missed, with an error in a change of 21% (23% among films), against a bar of 11% and 64% for predicting no change", "least_change_taken_as_resolved": "26%"}, "refractive index": {"bar": "missed, with an error in a change of 4.1% among films, against a bar of 3.5% and 19% for predicting no change", "least_change_taken_as_resolved": "7%"}, "dielectric constant κ": {"bar": "missed, with an error in a change of 37% (45% among films), against a bar of 15% and 90% for predicting no change", "least_change_taken_as_resolved": "45%"}, "Tauc gap": {"bar": "missed, with an error in a change of 23%, against a bar of 9% and 39% for predicting no change", "least_change_taken_as_resolved": "26%"}, "mean bond length": {"bar": "missed, with an error in a change of 2.7% among films, against a bar of 2% and 22% for predicting no change", "least_change_taken_as_resolved": "4%"}, "mean coordination number": {"bar": "missed, with an error in a change of 13% (15% among films), against a bar of 10% and 69% for predicting no change", "least_change_taken_as_resolved": "17%"}}}, "atoms_in_the_cell": {"Ca": 10, "N": 40, "O": 18, "Si": 34}, "density_g_per_cm3": 2.96, "youngs_modulus_gpa": 169.165, "mean_coordination": 4.545, "mean_bond_length_angstrom": 1.957, "formation_energy_ev_per_atom": -1.776, "bulk_modulus_gpa": 119.333, "shear_modulus_gpa": 66.931, "failures": [], "structure_from_the_learned_potential": {"cubic_cell_side_angstrom": 10.745, "positions_angstrom": {"Ca": [[1.489, 6.139, 8.104], [7.63, 3.655, 6.97], [10.405, 5.464, 5.234], [7.726, 0.2, 1.975], [6.345, 5.323, 9.682], [0.564, 9.903, 6.081], [7.408, 10.47, 5.611], [0.478, 9.692, 10.393], [4.89, 2.618, 2.649], [4.776, 8.006, 5.454]], "N": [[7.751, 3.748, 0.148], [6.259, 1.284, 7.273], [8.568, 6.241, 0.506], [10.156, 1.539, 3.255], [4.556, 9.735, 10.381], [9.396, 9.196, 1.331], [3.784, 1.763, 0.612], [2.237, 10.469, 8.751], [2.445, 7.895, 9.43], [4.375, 4.477, 10.38], [7.347, 9.764, 8.324], [8.319, 4.816, 2.911], [8.192, 5.765, 8.292], [3.965, 5.69, 5.131], [4.181, 7.147, 0.777], [9.128, 8.001, 9.672], [0.518, 3.158, 5.103], [1.81, 3.155, 10.595], [10.735, 5.451, 9.788], [1.739, 0.694, 4.543], [6.771, 8.368, 1.184], [4.335, 4.827, 2.426], [3.497, 1.15, 6.623], [8.215, 5.819, 5.526], [9.594, 1.018, 6.136], [5.873, 9.336, 3.779], [3.746, 2.16, 8.76], [6.195, 6.638, 3.626], [0.914, 0.914, 1.41], [3.165, 9.912, 2.614], [5.129, 3.717, 6.91], [6.512, 7.631, 6.822], [6.547, 1.126, 10.242], [3.301, 3.091, 4.732], [8.427, 7.692, 3.338], [2.128, 5.686, 0.698], [0.871, 1.934, 7.757], [10.157, 10.241, 8.306], [8.564, 1.749, 8.752], [0.474, 9.385, 3.413]], "O": [[4.511, 9.037, 7.818], [6.103, 4.08, 4.254], [10.585, 4.512, 7.201], [9.114, 1.508, 0.662], [8.5, 3.02, 4.893], [5.472, 0.299, 1.804], [2.675, 7.562, 3.676], [10.339, 3.775, 1.267], [2.009, 2.913, 2.509], [5.962, 7.649, 9.528], [4.539, 0.852, 4.151], [9.146, 8.07, 6.995], [1.582, 5.143, 3.866], [2.369, 4.214, 6.926], [8.704, 10.149, 3.85], [1.5, 6.848, 5.882], [7.15, 2.238, 2.762], [1.585, 8.248, 1.251]], "Si": [[0.815, 0.391, 3.196], [2.165, 2.029, 1.102], [0.898, 3.388, 6.83], [8.973, 9.068, 8.344], [2.516, 7.312, 0.253], [5.337, 8.258, 0.209], [3.863, 5.407, 0.96], [9.241, 6.211, 9.578], [7.526, 3.478, 3.655], [3.366, 9.305, 9.07], [6.711, 8.13, 2.93], [9.903, 2.082, 4.875], [7.86, 6.206, 3.943], [3.191, 1.344, 5.004], [6.077, 8.546, 8.133], [9.986, 1.107, 7.814], [7.082, 0.718, 8.591], [7.998, 2.203, 10.362], [2.475, 1.195, 8.041], [5.102, 5.356, 3.758], [2.019, 8.767, 2.75], [8.622, 4.703, 1.205], [0.914, 4.622, 0.133], [7.979, 6.774, 6.908], [2.409, 6.316, 4.66], [10.293, 2.057, 1.641], [3.535, 3.082, 10.13], [3.813, 4.166, 6.026], [4.669, 10.311, 3.089], [9.516, 9.031, 3.007], [5.008, 0.554, 0.232], [4.8, 2.106, 7.38], [1.826, 3.506, 3.999], [8.481, 8.005, 0.573]]}}, "structure_relaxed_by_dft": {"cubic_cell_side_angstrom": 10.732, "positions_angstrom": {"Ca": [[1.431, 6.18, 8.054], [7.651, 3.671, 6.968], [10.39, 5.439, 5.18], [7.722, 0.195, 2.002], [6.326, 5.31, 9.658], [0.462, 9.815, 6.038], [7.382, 10.49, 5.607], [0.48, 9.689, 10.374], [4.879, 2.614, 2.661], [4.793, 7.992, 5.447]], "N": [[7.741, 3.749, 0.133], [6.262, 1.296, 7.255], [8.568, 6.234, 0.508], [10.147, 1.52, 3.257], [4.554, 9.72, 10.359], [9.381, 9.203, 1.335], [3.785, 1.753, 0.617], [2.228, 10.469, 8.763], [2.44, 7.886, 9.399], [4.384, 4.463, 10.395], [7.344, 9.754, 8.313], [8.311, 4.808, 2.913], [8.176, 5.77, 8.283], [3.951, 5.693, 5.136], [4.172, 7.14, 0.766], [9.13, 7.996, 9.668], [0.518, 3.154, 5.092], [1.812, 3.152, 10.593], [10.724, 5.436, 9.759], [1.725, 0.67, 4.565], [6.764, 8.363, 1.18], [4.331, 4.819, 2.437], [3.504, 1.156, 6.632], [8.21, 5.808, 5.523], [9.578, 1.01, 6.139], [5.873, 9.336, 3.777], [3.746, 2.164, 8.762], [6.182, 6.639, 3.639], [0.912, 0.904, 1.405], [3.155, 9.916, 2.58], [5.122, 3.74, 6.934], [6.515, 7.63, 6.804], [6.532, 1.129, 10.224], [3.298, 3.088, 4.753], [8.423, 7.668, 3.319], [2.122, 5.682, 0.703], [0.87, 1.95, 7.766], [10.157, 10.231, 8.299], [8.562, 1.746, 8.748], [0.491, 9.345, 3.404]], "O": [[4.506, 9.023, 7.793], [6.1, 4.079, 4.259], [10.533, 4.516, 7.165], [9.09, 1.495, 0.67], [8.49, 3.005, 4.895], [5.475, 0.299, 1.805], [2.702, 7.537, 3.622], [10.32, 3.765, 1.272], [2.042, 2.891, 2.515], [5.959, 7.636, 9.508], [4.518, 0.854, 4.145], [9.157, 8.06, 6.99], [1.588, 5.131, 3.844], [2.343, 4.246, 6.923], [8.717, 10.116, 3.887], [1.461, 6.876, 5.82], [7.142, 2.23, 2.767], [1.574, 8.239, 1.226]], "Si": [[0.826, 0.374, 3.192], [2.165, 2.015, 1.102], [0.883, 3.394, 6.826], [8.973, 9.062, 8.343], [2.507, 7.296, 0.235], [5.332, 8.249, 0.204], [3.856, 5.402, 0.973], [9.231, 6.201, 9.567], [7.522, 3.476, 3.66], [3.36, 9.3, 9.049], [6.704, 8.121, 2.925], [9.895, 2.066, 4.874], [7.847, 6.197, 3.942], [3.178, 1.334, 5.019], [6.075, 8.541, 8.117], [9.987, 1.111, 7.809], [7.082, 0.723, 8.575], [7.986, 2.198, 10.35], [2.474, 1.2, 8.042], [5.092, 5.352, 3.77], [2.025, 8.752, 2.724], [8.604, 4.695, 1.205], [0.918, 4.615, 0.122], [7.98, 6.772, 6.897], [2.409, 6.318, 4.631], [10.277, 2.038, 1.644], [3.537, 3.079, 10.13], [3.802, 4.174, 6.043], [4.661, 10.303, 3.086], [9.516, 9.007, 3.006], [5.004, 0.548, 0.232], [4.802, 2.117, 7.385], [1.835, 3.492, 4.0], [8.478, 7.998, 0.578]]}}, "run_times": ["melt and quench on the learned potential PET-MAD-S 1.6 (with VASP's single points, to correct its pressure), 6 runs (99 to 102 atoms): 6,704 to 11,057 s each on 4 vCPUs (AMD EPYC).", "r²SCAN+rVV10 relaxation in VASP, 6 runs (99 to 102 atoms): 343 to 1,139 s each on 16 vCPUs (AMD EPYC).", "r²SCAN response to a field in VASP, 4 runs (99 to 102 atoms): 960 to 1,255 s each on 16 vCPUs (AMD EPYC).", "r²SCAN+rVV10 force constants in VASP, 4 runs (99 to 102 atoms): 351 to 781 s each on 16 vCPUs (AMD EPYC).", "r²SCAN+rVV10 elastic constants in VASP, 6 runs (99 to 102 atoms): 613 to 1,090 s each on 16 vCPUs (AMD EPYC, Intel Xeon).", "HSE06 levels in VASP, 4 runs (99 to 102 atoms): 109 to 217 s each on 16 vCPUs (AMD EPYC, Intel Xeon).", "r²SCAN optical spectrum in VASP, 4 runs (99 to 102 atoms): 478 to 646 s each on 16 vCPUs (AMD EPYC, Intel Xeon)."]}